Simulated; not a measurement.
{"formula": "Cr6AlP", "space_group": "Pm-3", "property": "band gap", "method": {"name": "HSE06, without phonons or spin–orbit coupling", "program": "dft", "known_error": "In our tests HSE06 closed several narrow gaps, of up to 0.3 eV, and an optical one of 0.75 eV. A zero can also be false where the real crystal has a lower symmetry."}, "notes": ["The run keeps the crystal's symmetry, so it could miss a gap that needs orbitals or charges to order.", "The remaining notes are on the crystal's structure and ground state.", "r²SCAN puts the magnetic metals Cr, Fe and Co too low in energy beside many of their compounds, so one that has been made can seem unstable, most of all where that element is among its competing phases.", "r²SCAN can give a metal moments that are too large, or that the real one lacks, and can choose the wrong order."], "caution": "Some of these results are doubtful; see the notes after them.", "values": {"band_gap_eV": 0.0}, "structure": {"cell": {"a": 4.554}, "sites": [["Cr", "6f", 0.2564, 0, 0.5], ["Al", "1a", 0, 0, 0], ["P", "1b", 0.5, 0.5, 0.5]], "relaxed_in": "r²SCAN", "starting_structure": "a calculated one, made by putting other elements into a structure from the Materials Project or the Crystallography Open Database and relaxing it with the learned potential PET-OMat"}, "ground_state": {"method": "r²SCAN", "program": "dft", "energy_above_hull_meV_per_atom": 164, "band_gap_eV": 0.0, "magnetic_order": "antiferromagnetic"}, "notes_on_the_results": {"notes": ["The moments change markedly in HSE06: one on Cr is 2.51 μB, against 1.36 μB in r²SCAN.", "In a metal a hybrid usually overstates the moments of d electrons, so the larger moment needn't be the right one.", "The remaining notes are on the crystal's structure and ground state.", "In its magnetic order, a distortion strains the crystal by up to 0.6% and shifts atoms by up to 0.01 Å, which is averaged out in the structure that is given."]}, "run_times": {"this_property": ["HSE06 single point with band energies (8 atoms, 175 k-points, bands at 6 k-points, spin-polarised): 2.1 min on 16 vCPUs (Intel Xeon).", "HSE06 single point (8 atoms, 175 k-points, spin-polarised): 22 s on 16 vCPUs (AMD EPYC).", "Together these used 40 vCPU-minutes."]}}